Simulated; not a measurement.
{"formula": "TlCrOsO6", "space_group": "P312", "property": "Bader charges", "method": {"name": "r²SCAN, with Bader's analysis of the density", "program": "our DFT code", "known_error": "In our tests on over 100 crystals, our DFT code's and VASP's mean charges of an element differed by 0.01 e in the median, and by about 0.3 e at most, in perchlorates, where our DFT code's match a calculation with all the electrons."}, "notes": ["A Bader charge is not an oxidation state: in a salt it's usually smaller, and in an alloy it also counts how the atoms share the space.", "Our own script averages the atoms' charges, and gives any maximum of the density on a bond between two like atoms of a non-metal or metalloid to those atoms.", "Electrons between the atoms, as in an electride, count as an atom's unless the density has a maximum there.", "The values leave out spin–orbit coupling.", "The remaining notes are on the crystal's structure and ground state.", "A non-collinear magnetic order, of which none was calculated, may be lower.", "Without a U, r²SCAN can turn an insulating oxide or halide with moments into a metal.", "The magnetic orders were compared without spin–orbit coupling, which is strong on Os, and can change which is lowest.", "r²SCAN can give a metal moments that are too large, or that the real one lacks, and can choose the wrong order."], "caution": "The crystal's structure or ground state is in some doubt; see the notes after the results.", "values": {"mean_charges_e": {"Tl": 1.65, "Cr": 1.95, "Os": 2.51, "O": -1.02}, "mean_basin_volumes_Å3": {"Tl": 16.5, "Cr": 7.2, "Os": 10.2, "O": 12.2}}, "structure": {"cell": {"a": 5.109, "c": 4.747}, "sites": [["Tl", "1a", 0, 0, 0], ["Cr", "1d", "1/3", "2/3", 0.5], ["Os", "1f", "2/3", "1/3", 0.5], ["O", "6l", 0.3723, 0.0028, 0.7212]], "relaxed_in": "r²SCAN", "starting_structure": "a calculated one from the Alexandria database"}, "ground_state": {"method": "r²SCAN", "program": "our DFT code", "energy_above_hull_meV_per_atom": 94, "magnetic_order": "antiferromagnetic"}, "notes_on_the_results": {"notes": ["The remaining notes are on the crystal's structure and ground state.", "In its magnetic order, a distortion strains the crystal by up to 0.5% and shifts atoms by up to 0.01 Å, which is averaged out in the structure that is given."]}, "run_times": {"this_property": ["Our DFT code, r²SCAN single point with Bader charges (18 atoms, 500 k-points, spin-polarised): 91 s on 16 vCPUs (Intel Xeon)."]}}